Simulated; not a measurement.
{"formula": "YNi2Ir3", "space_group": "P6/mmm", "property": "band gap", "method": {"name": "HSE06, without phonons or spin–orbit coupling", "program": "dft", "known_error": "In our tests HSE06 closed several narrow gaps, of up to 0.3 eV, and an optical one of 0.75 eV. A zero can also be false where the real crystal has a lower symmetry."}, "structure": {"cell": {"a": 5.186, "c": 4.018}, "sites": [["Y", "1a", 0, 0, 0], ["Ni", "2c", "1/3", "2/3", 0], ["Ir", "3g", 0.5, 0, 0.5]], "relaxed_in": "r²SCAN", "starting_structure": "a calculated one, made by putting other elements into a structure from the Materials Project or the Crystallography Open Database and relaxing it with the learned potential PET-OMat"}, "values": {"band_gap_eV": 0.0, "band_gap_with_spin_orbit_eV": null}, "ground_state": {"method": "r²SCAN", "program": "dft", "energy_above_hull_meV_per_atom": 11, "band_gap_eV": 0.0, "band_gap_with_spin_orbit_eV": 0.0, "magnetic_order": "none"}, "notes_on_the_results": {"notes": ["HSE06 with spin–orbit coupling wasn't run, since so plain a metal would have no gap with it either."]}, "run_times": {"this_property": ["HSE06 single point with band energies (6 atoms, 189 k-points, bands at 7 k-points): 22 s on 16 vCPUs (AMD EPYC)."]}}